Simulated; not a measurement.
{"formula": "SrHfS3", "space_group": "Pnma", "property": "vacancy", "of": {"defect": "Sr vacancy", "charge": 0}, "method": {"name": "r²SCAN supercell, relaxed in a fixed cell", "program": "dft", "known_error": "In 25 pure metals the vacancy's energy was 0.3 eV from the measured one on average and up to 1.1 eV off, and five vacancies other than O's in compounds with a gap were 0.2 to 1.1 eV too low; no alloy or metallic compound was checked, and of magnetic compounds only two oxides, whose O vacancies were 0.3 and 0.9 eV too high."}, "notes": ["It is in a supercell of 80 atoms that repeats every 13.5 Å.", "In the compound the chemical potential of Sr is at most its element's, and wherever it is lower, the vacancy costs less by as much.", "Only the neutral defect was calculated, though in a crystal with a gap a charged one may cost less.", "The values leave out spin–orbit coupling.", "The remaining notes are on the crystal's structure and ground state.", "The gap in r²SCAN is typically 20 to 30% too narrow, by our tests.", "With spin–orbit coupling a gap in r²SCAN is usually too narrow, so it needn't be nearer the real one than the gap without."], "caution": "Some of these results are doubtful; see the notes after them.", "values": {"formation_energy_with_its_atom_put_in_its_element_eV": 7.77, "element_as": "fcc Sr (space group Fm-3m, ferromagnetic in r²SCAN, unlike the real metal; the moments lower that metal by about 8 meV per Sr atom)", "change_of_net_moment_muB": 0.0}, "structure": {"cell": {"a": 7.088, "b": 9.746, "c": 6.741}, "sites": [["Sr", "4c", 0.0768, 0.25, 0.4768], ["Hf", "4a", 0, 0, 0], ["S", "4c", 0.4823, 0.25, 0.5941], ["S", "8d", 0.1981, 0.548, 0.694]], "relaxed_in": "r²SCAN", "starting_structure": "a calculated one from the Materials Project"}, "ground_state": {"method": "r²SCAN", "program": "dft", "energy_above_hull_meV_per_atom": 7, "magnetic_order": "none"}, "notes_on_the_results": {"notes": ["With no atom moved, it would take 8.35 eV in a run without spin, and perhaps far less with spin.", "Relaxing moves the nearest atoms: 8 S by between 0.83 Å inwards and 0.17 Å outwards. That counts only the distance from the site, and the whole move is up to 1.38 Å. The distances that shorten by 0.4 Å or more, to under 3.6 Å, are 1 S–S from 3.58 to 2.09 Å and 1 S–S from 4.12 to 3.36 Å.", "The crystal's gap in r²SCAN is 1.82 eV, and the vacancy leaves no level deep in it, and no free electrons or holes. Its filled levels lie up to about 0.1 eV above the valence band.", "One Sr lies 9.7 Å away, about as far as the supercell reaches, yet its bond to one S, which is 7.0 Å from the defect, goes from 3.36 to 3.49 Å. So the distortion may be that of the defect and its copies together, and a lone one's may differ. A learned potential (PET-OMat) gave DFT its first guess, and found no other low minimum by pushing the atoms around this vacancy. Four further starting structures for DFT had a new bond between two of the vacancy's anions. One of those gave the lowest form. Also relaxed: the same site from its first guess, 0.21 eV higher (its largest move is S's 0.17 Å); the same site from a starting structure with bonded anions, 0.23 eV higher (its largest move is S's 1.20 Å and its shortest new contact is S–S at 2.10 Å).", "The remaining notes are on the crystal's structure and ground state.", "The crystal lies 7 meV per atom above another structure of this formula, one from OQMD in space group Pnma too but with its atoms arranged differently."]}, "run_times": {"this_property": ["The learned potential PET-OMat, relaxations of a supercell with a vacancy (79 atoms, 1 defect position): 53 s on 16 vCPUs (AMD EPYC).", "r²SCAN relaxation in a fixed cell, 6 runs (4 k-points): from 37 s (79 atoms, 5 steps) to 82 s (79 atoms, 9 steps) on 16 vCPUs (AMD EPYC), summing to 6.0 min.", "r²SCAN single point, 12 runs (79 atoms): from 21 s (4 k-points) to 60 s (4 k-points, spin-polarised) on 16 vCPUs (AMD EPYC), summing to 9.5 min.", "r²SCAN single point, 2 runs (20 atoms): 10 s (16 k-points) and 16 s (32 k-points) on 4 vCPUs (AMD EPYC).", "Together these used 4.4 vCPU-hours.", "Its runs, timed or not, include those on the perfect crystal, but not any shared ones behind its element's energy."]}}